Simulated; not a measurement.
{"material": "amorphous Lu₀.₉Si₀.₁O₁.₅₅ on 4H-SiC", "family": "amorphous insulators on GaN and silicon carbide", "design": {"channel": "4H-SiC", "host": "Lu", "guest": "Si", "share": 0.1, "nitrogen": 0}, "what": "one periodic stack of amorphous Lu₀.₉Si₀.₁O₁.₅₅ and 4H-SiC(0001), with two interfaces", "formula": "Lu34C120H24O71Si124", "method": "Quenched from the melt with the learned potential PET-MAD, and partly relaxed in r²SCAN with the channel's inner planes held. The barriers use this stack's line-up, HSE06 edges for the channel, and dielectric-dependent PBE0 edges for the vibrating glass. The channel is two mirrored halves, whose backs are capped with hydrogen and face each other across a gap.", "check_against_measurements": {"summary": "Barriers for holes were compared with 18 photoemission values from three groups, mostly of simple oxides on GaN. A change of insulator within one group's values was 0.63 eV off, against 1.03 eV for predicting no change, but among the metal oxides alone it was hardly better than predicting no change. Barriers for electrons failed the same check (1.6 eV off, no better than no change), and oxynitrides, the interface's own dipole and the other properties are unchecked.", "properties": {"barrier for holes": {"bar": "missed, with an error in a change of 0.63 eV, where 0.5 was allowed and predicting no change gives 1.03", "least_change_taken_as_resolved": "0.65 eV"}}, "failed": {"barrier for electrons": "an error in a change of 1.63 eV, against a bar of 0.50 and 1.60 for predicting no change"}}, "known_limit": "Against 12 measured cases on GaN and SiC, ten of this method's conduction edges were within about 0.8 eV, as often high as low. MgO's was about 3 eV too low, and that of an oxide of Al and Ti 1.5 eV too high. So a change in the barrier for electrons between insulators was no better than predicting none.", "caveats": ["By our own rule, a cell is partly crystallised if its cations' strongest Bragg peak is over half a perfect crystal's. Glassy ones have 0.15 to 0.4 of it, and some lie between.", "The hybrid's gaps of these glasses can miss those of real films by about 2 eV either way. Silica's is 9.9 eV against a measured 8.9 (Afanas'ev and Stesmans, 2000), and MgO's barriers on GaN are 2.3 eV for holes and 0.1 for electrons, against a measured 1.2 and 2.8 (Supardan and colleagues, 2019)."], "quench_ps": 14.1, "partly_crystallised": false, "strongest_bragg_peak_of_the_cations": 0.364, "barriers_ev": {"electrons": 1.281, "holes": 1.461}, "r2scan_gap_at_one_k_point_ev": 1.237, "largest_force_left_ev_angstrom": 0.094, "structure_from_learned_potential": {"lattice_angstrom": [[9.228, 5.328, 0.0], [-9.228, 5.328, 0.0], [0.0, 0.0, 44.523]], "sites_fractional": [["Si", 0.0053, 0.505, 0.6159], ["Si", 0.1691, 0.8374, 0.6154], ["Si", 0.9998, 0.9993, 0.616], ["Si", 0.1699, 0.3383, 0.6149], ["Si", 0.3369, 0.6754, 0.6156], ["Si", 0.337, 0.1704, 0.6158], ["Si", 0.5019, 0.5071, 0.6156], ["Si", 0.6686, 0.8414, 0.6164], ["Si", 0.5062, 0.0039, 0.6133], ["Si", 0.665, 0.3325, 0.6164], ["Si", 0.8345, 0.6702, 0.6158], ["Si", 0.8409, 0.1724, 0.6163], ["C", 0.1691, 0.6714, 0.6011], ["C", 0.3365, 0.0041, 0.6015], ["C", 0.1684, 0.1682, 0.6026], ["C", 0.3356, 0.5059, 0.6018], ["C", 0.5028, 0.8363, 0.6005], ["C", 0.5016, 0.3382, 0.602], ["C", 0.6687, 0.6724, 0.6022], ["C", 0.8365, 0.0041, 0.6016], ["C", 0.673, 0.172, 0.6014], ["C", 0.8336, 0.5009, 0.6031], ["C", 0.0015, 0.8351, 0.6014], ["C", 0.0038, 0.3382, 0.6013], ["Si", 0.167, 0.6674, 0.5589], ["Si", 0.3334, 0.0006, 0.5589], ["Si", 0.1667, 0.1666, 0.5593], ["Si", 0.3337, 0.5012, 0.559], ["Si", 0.5004, 0.8334, 0.5586], ["Si", 0.5002, 0.3342, 0.5591], ["Si", 0.6669, 0.6679, 0.5592], ["Si", 0.8337, 0.0005, 0.5591], ["Si", 0.6683, 0.168, 0.5589], ["Si", 0.8331, 0.4998, 0.5595], ["Si", 0.0, 0.8335, 0.559], ["Si", 0.0004, 0.3341, 0.5589], ["C", 0.1667, 0.5, 0.5449], ["C", 0.3333, 0.8333, 0.5449], ["C", 0.1667, 1.0, 0.5449], ["C", 0.3333, 0.3333, 0.5449], ["C", 0.5, 0.6667, 0.5449], ["C", 0.5, 0.1667, 0.5449], ["C", 0.6667, 0.5, 0.5449], ["C", 0.8333, 0.8333, 0.5449], ["C", 0.6667, 1.0, 0.5449], ["C", 0.8333, 0.3333, 0.5449], ["C", 0.0, 0.6667, 0.5449], ["C", 0.0, 0.1667, 0.5449], ["Si", 0.1667, 0.5, 0.5024], ["Si", 0.3333, 0.8333, 0.5024], ["Si", 0.1667, 1.0, 0.5024], ["Si", 0.3333, 0.3333, 0.5024], ["Si", 0.5, 0.6667, 0.5024], ["Si", 0.5, 0.1667, 0.5024], ["Si", 0.6667, 0.5, 0.5024], ["Si", 0.8333, 0.8333, 0.5024], ["Si", 0.6667, 1.0, 0.5024], ["Si", 0.8333, 0.3333, 0.5024], ["Si", 0.0, 0.6667, 0.5024], ["Si", 0.0, 0.1667, 0.5024], ["C", 0.1667, 0.6667, 0.4882], ["C", 0.3333, 0.0, 0.4882], ["C", 0.1667, 0.1667, 0.4882], ["C", 0.3333, 0.5, 0.4882], ["C", 0.5, 0.8333, 0.4882], ["C", 0.5, 0.3333, 0.4882], ["C", 0.6667, 0.6667, 0.4882], ["C", 0.8333, 0.0, 0.4882], ["C", 0.6667, 0.1667, 0.4882], ["C", 0.8333, 0.5, 0.4882], ["C", 0.0, 0.8333, 0.4882], ["C", 0.0, 0.3333, 0.4882], ["Si", 0.1667, 0.6667, 0.4458], ["Si", 0.3333, 0.0, 0.4458], ["Si", 0.1667, 0.1667, 0.4458], ["Si", 0.3333, 0.5, 0.4458], ["Si", 0.5, 0.8333, 0.4458], ["Si", 0.5, 0.3333, 0.4458], ["Si", 0.6667, 0.6667, 0.4458], ["Si", 0.8333, 0.0, 0.4458], ["Si", 0.6667, 0.1667, 0.4458], ["Si", 0.8333, 0.5, 0.4458], ["Si", 0.0, 0.8333, 0.4458], ["Si", 0.0, 0.3333, 0.4458], ["C", 1.0, 0.5, 0.4318], ["C", 0.1667, 0.8333, 0.4318], ["C", 0.0, 0.0, 0.4318], ["C", 0.1667, 0.3333, 0.4318], ["C", 0.3333, 0.6667, 0.4318], ["C", 0.3333, 0.1667, 0.4318], ["C", 0.5, 0.5, 0.4318], ["C", 0.6667, 0.8333, 0.4318], ["C", 0.5, 1.0, 0.4318], ["C", 0.6667, 0.3333, 0.4318], ["C", 0.8333, 0.6667, 0.4318], ["C", 0.8333, 0.1667, 0.4318], ["Si", 1.0, 0.5, 0.3893], ["Si", 0.1667, 0.8333, 0.3893], ["Si", 0.0, 0.0, 0.3893], ["Si", 0.1667, 0.3333, 0.3893], ["Si", 0.3333, 0.6667, 0.3893], ["Si", 0.3333, 0.1667, 0.3893], ["Si", 0.5, 0.5, 0.3893], ["Si", 0.6667, 0.8333, 0.3893], ["Si", 0.5, 1.0, 0.3893], ["Si", 0.6667, 0.3333, 0.3893], ["Si", 0.8333, 0.6667, 0.3893], ["Si", 0.8333, 0.1667, 0.3893], ["C", 0.1667, 0.6667, 0.3751], ["C", 0.3333, 0.0, 0.3751], ["C", 0.1667, 0.1667, 0.3751], ["C", 0.3333, 0.5, 0.3751], ["C", 0.5, 0.8333, 0.3751], ["C", 0.5, 0.3333, 0.3751], ["C", 0.6667, 0.6667, 0.3751], ["C", 0.8333, 0.0, 0.3751], ["C", 0.6667, 0.1667, 0.3751], ["C", 0.8333, 0.5, 0.3751], ["C", 0.0, 0.8333, 0.3751], ["C", 0.0, 0.3333, 0.3751], ["H", 0.1667, 0.6667, 0.3511], ["H", 0.3333, 0.0, 0.3511], ["H", 0.1667, 0.1667, 0.3511], ["H", 0.3333, 0.5, 0.3511], ["H", 0.5, 0.8333, 0.3511], ["H", 0.5, 0.3333, 0.3511], ["H", 0.6667, 0.6667, 0.3511], ["H", 0.8333, 0.0, 0.3511], ["H", 0.6667, 0.1667, 0.3511], ["H", 0.8333, 0.5, 0.3511], ["H", 0.0, 0.8333, 0.3511], ["H", 0.0, 0.3333, 0.3511], ["Si", 0.998, 0.5031, 0.9983], ["Si", 0.1621, 0.8385, 1.0], ["Si", 0.9982, 0.0022, 0.0001], ["Si", 0.1623, 0.3359, 0.001], ["Si", 0.3272, 0.6653, 0.0009], ["Si", 0.3311, 0.169, 0.9984], ["Si", 0.4994, 0.4969, 0.0007], ["Si", 0.66, 0.8282, 0.0006], ["Si", 0.4961, 0.9975, 0.0004], ["Si", 0.6639, 0.3316, 0.999], ["Si", 0.8337, 0.6723, 0.0004], ["Si", 0.8297, 0.1641, 0.9996], ["C", 0.1625, 0.6695, 0.0141], ["C", 0.3313, 0.0028, 0.0137], ["C", 0.1662, 0.1689, 0.014], ["C", 0.3331, 0.5007, 0.0146], ["C", 0.4958, 0.832, 0.0148], ["C", 0.4981, 0.3306, 0.0141], ["C", 0.6644, 0.6651, 0.0148], ["C", 0.8285, 0.9976, 0.0141], ["C", 0.6637, 0.1657, 0.014], ["C", 0.8301, 0.501, 0.0132], ["C", 0.9978, 0.8357, 0.0153], ["C", 0.9948, 0.3344, 0.0142], ["Si", 0.1655, 0.667, 0.0563], ["Si", 0.333, 0.0007, 0.0562], ["Si", 0.1665, 0.1665, 0.0564], ["Si", 0.3335, 0.5002, 0.0567], ["Si", 0.4993, 0.8332, 0.0568], ["Si", 0.4996, 0.3324, 0.0564], ["Si", 0.6664, 0.6663, 0.0568], ["Si", 0.8331, 0.9996, 0.0564], ["Si", 0.6663, 0.1667, 0.0563], ["Si", 0.8328, 0.5, 0.0559], ["Si", 0.9997, 0.834, 0.0569], ["Si", 0.9987, 0.3337, 0.0563], ["C", 0.1667, 0.5, 0.0706], ["C", 0.3333, 0.8333, 0.0706], ["C", 0.1667, 1.0, 0.0706], ["C", 0.3333, 0.3333, 0.0706], ["C", 0.5, 0.6667, 0.0706], ["C", 0.5, 0.1667, 0.0706], ["C", 0.6667, 0.5, 0.0706], ["C", 0.8333, 0.8333, 0.0706], ["C", 0.6667, 1.0, 0.0706], ["C", 0.8333, 0.3333, 0.0706], ["C", 0.0, 0.6667, 0.0706], ["C", 0.0, 0.1667, 0.0706], ["Si", 0.1667, 0.5, 0.1131], ["Si", 0.3333, 0.8333, 0.1131], ["Si", 0.1667, 1.0, 0.1131], ["Si", 0.3333, 0.3333, 0.1131], ["Si", 0.5, 0.6667, 0.1131], ["Si", 0.5, 0.1667, 0.1131], ["Si", 0.6667, 0.5, 0.1131], ["Si", 0.8333, 0.8333, 0.1131], ["Si", 0.6667, 1.0, 0.1131], ["Si", 0.8333, 0.3333, 0.1131], ["Si", 0.0, 0.6667, 0.1131], ["Si", 0.0, 0.1667, 0.1131], ["C", 0.1667, 0.6667, 0.1273], ["C", 0.3333, 0.0, 0.1273], ["C", 0.1667, 0.1667, 0.1273], ["C", 0.3333, 0.5, 0.1273], ["C", 0.5, 0.8333, 0.1273], ["C", 0.5, 0.3333, 0.1273], ["C", 0.6667, 0.6667, 0.1273], ["C", 0.8333, 0.0, 0.1273], ["C", 0.6667, 0.1667, 0.1273], ["C", 0.8333, 0.5, 0.1273], ["C", 0.0, 0.8333, 0.1273], ["C", 0.0, 0.3333, 0.1273], ["Si", 0.1667, 0.6667, 0.1697], ["Si", 0.3333, 0.0, 0.1697], ["Si", 0.1667, 0.1667, 0.1697], ["Si", 0.3333, 0.5, 0.1697], ["Si", 0.5, 0.8333, 0.1697], ["Si", 0.5, 0.3333, 0.1697], ["Si", 0.6667, 0.6667, 0.1697], ["Si", 0.8333, 0.0, 0.1697], ["Si", 0.6667, 0.1667, 0.1697], ["Si", 0.8333, 0.5, 0.1697], ["Si", 0.0, 0.8333, 0.1697], ["Si", 0.0, 0.3333, 0.1697], ["C", 1.0, 0.5, 0.1837], ["C", 0.1667, 0.8333, 0.1837], ["C", 0.0, 0.0, 0.1837], ["C", 0.1667, 0.3333, 0.1837], ["C", 0.3333, 0.6667, 0.1837], ["C", 0.3333, 0.1667, 0.1837], ["C", 0.5, 0.5, 0.1837], ["C", 0.6667, 0.8333, 0.1837], ["C", 0.5, 1.0, 0.1837], ["C", 0.6667, 0.3333, 0.1837], ["C", 0.8333, 0.6667, 0.1837], ["C", 0.8333, 0.1667, 0.1837], ["Si", 1.0, 0.5, 0.2262], ["Si", 0.1667, 0.8333, 0.2262], ["Si", 0.0, 0.0, 0.2262], ["Si", 0.1667, 0.3333, 0.2262], ["Si", 0.3333, 0.6667, 0.2262], ["Si", 0.3333, 0.1667, 0.2262], ["Si", 0.5, 0.5, 0.2262], ["Si", 0.6667, 0.8333, 0.2262], ["Si", 0.5, 1.0, 0.2262], ["Si", 0.6667, 0.3333, 0.2262], ["Si", 0.8333, 0.6667, 0.2262], ["Si", 0.8333, 0.1667, 0.2262], ["C", 0.1667, 0.6667, 0.2404], ["C", 0.3333, 0.0, 0.2404], ["C", 0.1667, 0.1667, 0.2404], ["C", 0.3333, 0.5, 0.2404], ["C", 0.5, 0.8333, 0.2404], ["C", 0.5, 0.3333, 0.2404], ["C", 0.6667, 0.6667, 0.2404], ["C", 0.8333, 0.0, 0.2404], ["C", 0.6667, 0.1667, 0.2404], ["C", 0.8333, 0.5, 0.2404], ["C", 0.0, 0.8333, 0.2404], ["C", 0.0, 0.3333, 0.2404], ["H", 0.1667, 0.6667, 0.2644], ["H", 0.3333, 0.0, 0.2644], ["H", 0.1667, 0.1667, 0.2644], ["H", 0.3333, 0.5, 0.2644], ["H", 0.5, 0.8333, 0.2644], ["H", 0.5, 0.3333, 0.2644], ["H", 0.6667, 0.6667, 0.2644], ["H", 0.8333, 0.0, 0.2644], ["H", 0.6667, 0.1667, 0.2644], ["H", 0.8333, 0.5, 0.2644], ["H", 0.0, 0.8333, 0.2644], ["H", 0.0, 0.3333, 0.2644], ["O", 0.9963, 0.508, 0.962], ["Si", 0.4939, 0.2342, 0.6752], ["O", 0.6418, 0.8103, 0.9645], ["O", 0.8368, 0.9514, 0.9125], ["O", 0.5996, 0.8353, 0.8679], ["O", 0.6709, 0.1523, 0.9128], ["O", 0.1524, 0.8525, 0.9638], ["Lu", 0.5393, 0.6034, 0.865], ["Lu", 0.3705, 0.8001, 0.8702], ["O", 0.6388, 0.3099, 0.6535], ["Lu", 0.9427, 0.0945, 0.8757], ["Lu", 0.8819, 0.8361, 0.8098], ["Lu", 0.9724, 0.6107, 0.8697], ["O", 0.0255, 0.2817, 0.9064], ["O", 0.3353, 0.9607, 0.9021], ["O", 0.7787, 0.0718, 0.8397], ["O", 0.9839, 0.464, 0.8289], ["O", 0.1918, 0.6918, 0.7069], ["O", 0.5619, 0.4848, 0.8305], ["O", 0.8392, 0.6788, 0.6526], ["O", 0.8278, 0.4646, 0.9036], ["Lu", 0.1887, 0.5139, 0.681], ["O", 0.8471, 0.4812, 0.7033], ["Lu", 0.1993, 0.4897, 0.8054], ["O", 0.1573, 0.3399, 0.9652], ["O", 0.0755, 0.8413, 0.7887], ["O", 0.0272, 0.3669, 0.7156], ["Lu", 0.8782, 0.3267, 0.9304], ["Lu", 0.6809, 0.0539, 0.6846], ["O", 0.8448, 0.0174, 0.705], ["Lu", 0.0002, 0.6757, 0.6814], ["O", 0.78, 0.6647, 0.7763], ["Si", 0.4945, 0.5056, 0.6887], ["O", 0.8189, 0.1503, 0.9634], ["O", 0.6592, 0.8001, 0.8147], ["O", 0.5086, 0.8875, 0.7146], ["O", 0.3159, 0.6582, 0.9647], ["Lu", 0.9737, 0.8903, 0.934], ["Si", 0.8863, 0.3833, 0.7245], ["Lu", 0.7396, 0.5531, 0.7364], ["Lu", 0.1766, 0.9686, 0.8714], ["O", 0.1717, 0.84, 0.6524], ["O", 0.8563, 0.177, 0.653], ["O", 0.3421, 0.5977, 0.8465], ["O", 0.1906, 0.6696, 0.7865], ["O", 0.347, 0.453, 0.9019], ["O", 0.4448, 0.794, 0.9157], ["O", 0.5002, 0.3588, 0.6978], ["Lu", 0.9203, 0.1349, 0.7482], ["O", 0.3064, 0.1033, 0.8321], ["O", 0.0969, 0.2763, 0.8442], ["Lu", 0.1398, 0.1595, 0.8102], ["O", 0.6601, 0.3275, 0.9618], ["O", 0.5382, 0.4228, 0.7603], ["O", 0.4802, 0.1112, 0.6982], ["Lu", 0.6648, 0.9659, 0.9301], ["Si", 0.6327, 0.9137, 0.835], ["Lu", 0.3159, 0.3472, 0.7487], ["Lu", 0.2244, 0.7507, 0.9324], ["O", 0.7338, 0.0679, 0.7743], ["O", 0.6709, 0.8572, 0.653], ["O", 0.172, 0.3427, 0.6519], ["O", 0.0254, 0.7824, 0.9021], ["Lu", 0.717, 0.5233, 0.9337], ["O", 0.1621, 0.6168, 0.8937], ["O", 0.4908, 0.9895, 0.9637], ["Lu", 0.1743, 0.4413, 0.876], ["O", 0.4999, 0.5157, 0.6526], ["O", 0.3347, 0.1787, 0.9611], ["O", 0.4864, 0.919, 0.8273], ["O", 0.0212, 0.5159, 0.6525], ["O", 0.3497, 0.4846, 0.7047], ["Lu", 0.0414, 0.1664, 0.6813], ["O", 0.6351, 0.6335, 0.7054], ["O", 0.5082, 0.4894, 0.9642], ["O", 0.6339, 0.623, 0.9075], ["Lu", 0.8051, 0.8216, 0.6835], ["O", 0.3187, 0.3727, 0.7993], ["Lu", 0.8295, 0.2425, 0.8077], ["O", 0.8421, 0.6915, 0.9638], ["Lu", 0.331, 0.7337, 0.7458], ["O", 0.3595, 0.9351, 0.7604], ["O", 0.9957, 0.9908, 0.6532], ["O", 0.3503, 0.1755, 0.6534], ["Lu", 0.9652, 0.6082, 0.7956], ["O", 0.9508, 0.789, 0.7156], ["Lu", 0.5751, 0.0998, 0.7534], ["Lu", 0.2268, 0.2693, 0.9307], ["O", 0.8788, 0.4496, 0.7575], ["O", 0.3747, 0.5805, 0.7657], ["Lu", 0.5539, 0.5925, 0.7906], ["O", 0.0342, 0.2913, 0.7833], ["O", 0.3386, 0.6894, 0.6525], ["O", 0.8809, 0.6657, 0.8342], ["O", 0.0092, 0.9865, 0.8446], ["Lu", 0.2873, 0.9067, 0.8061], ["Lu", 0.1163, 0.9686, 0.7484], ["Lu", 0.356, 0.8779, 0.6808], ["O", 0.7575, 0.2144, 0.7221], ["Lu", 0.4708, 0.283, 0.806], ["O", 0.5176, 0.0052, 0.6495], ["Lu", 0.4685, 0.6276, 0.9357], ["Lu", 0.4801, 0.1245, 0.9318], ["O", 0.6286, 0.2303, 0.7942], ["O", 0.1884, 0.7981, 0.8478], ["O", 0.1256, 0.0803, 0.9058], ["O", 0.9777, 0.011, 0.7761], ["O", 0.2877, 0.1494, 0.7719], ["O", 0.1325, 0.1626, 0.7237]]}, "structure_after_r2scan": {"lattice_angstrom": [[9.228, 5.328, 0.0], [-9.228, 5.328, 0.0], [0.0, 0.0, 44.523]], "sites_fractional": [["Si", 0.0046, 0.5019, 0.6156], ["Si", 0.1696, 0.8355, 0.6153], ["Si", 0.9999, 0.9968, 0.6154], ["Si", 0.1701, 0.336, 0.6144], ["Si", 0.3367, 0.6725, 0.6153], ["Si", 0.3361, 0.1687, 0.6154], ["Si", 0.5021, 0.5049, 0.6154], ["Si", 0.669, 0.8386, 0.6161], ["Si", 0.5063, 0.0015, 0.6133], ["Si", 0.6634, 0.3292, 0.6164], ["Si", 0.8349, 0.6674, 0.6156], ["Si", 0.8419, 0.1704, 0.6158], ["C", 0.1689, 0.6693, 0.6009], ["C", 0.3368, 0.0027, 0.6014], ["C", 0.1682, 0.1663, 0.6021], ["C", 0.3362, 0.5038, 0.6015], ["C", 0.5028, 0.8341, 0.6004], ["C", 0.5014, 0.3365, 0.6018], ["C", 0.6691, 0.67, 0.602], ["C", 0.8364, 0.0017, 0.6012], ["C", 0.6727, 0.1698, 0.6013], ["C", 0.8327, 0.4979, 0.603], ["C", 0.0019, 0.8328, 0.6012], ["C", 0.0043, 0.3365, 0.6009], ["Si", 0.167, 0.6671, 0.559], ["Si", 0.3335, 0.0002, 0.559], ["Si", 0.1666, 0.1662, 0.5592], ["Si", 0.3338, 0.501, 0.559], ["Si", 0.5005, 0.833, 0.5587], ["Si", 0.5003, 0.334, 0.5592], ["Si", 0.6671, 0.6675, 0.5594], ["Si", 0.8336, 0.0001, 0.5591], ["Si", 0.6683, 0.1676, 0.559], ["Si", 0.8328, 0.4991, 0.5597], ["Si", 0.0002, 0.833, 0.559], ["Si", 0.0005, 0.3338, 0.5589], ["C", 0.1667, 0.5, 0.5449], ["C", 0.3333, 0.8333, 0.5449], ["C", 0.1667, 1.0, 0.5449], ["C", 0.3333, 0.3333, 0.5449], ["C", 0.5, 0.6667, 0.5449], ["C", 0.5, 0.1667, 0.5449], ["C", 0.6667, 0.5, 0.5449], ["C", 0.8333, 0.8333, 0.5449], ["C", 0.6667, 1.0, 0.5449], ["C", 0.8333, 0.3333, 0.5449], ["C", 0.0, 0.6667, 0.5449], ["C", 0.0, 0.1667, 0.5449], ["Si", 0.1667, 0.5, 0.5024], ["Si", 0.3333, 0.8333, 0.5024], ["Si", 0.1667, 1.0, 0.5024], ["Si", 0.3333, 0.3333, 0.5024], ["Si", 0.5, 0.6667, 0.5024], ["Si", 0.5, 0.1667, 0.5024], ["Si", 0.6667, 0.5, 0.5024], ["Si", 0.8333, 0.8333, 0.5024], ["Si", 0.6667, 1.0, 0.5024], ["Si", 0.8333, 0.3333, 0.5024], ["Si", 0.0, 0.6667, 0.5024], ["Si", 0.0, 0.1667, 0.5024], ["C", 0.1667, 0.6667, 0.4882], ["C", 0.3333, 0.0, 0.4882], ["C", 0.1667, 0.1667, 0.4882], ["C", 0.3333, 0.5, 0.4882], ["C", 0.5, 0.8333, 0.4882], ["C", 0.5, 0.3333, 0.4882], ["C", 0.6667, 0.6667, 0.4882], ["C", 0.8333, 0.0, 0.4882], ["C", 0.6667, 0.1667, 0.4882], ["C", 0.8333, 0.5, 0.4882], ["C", 0.0, 0.8333, 0.4882], ["C", 0.0, 0.3333, 0.4882], ["Si", 0.1667, 0.6667, 0.4458], ["Si", 0.3333, 0.0, 0.4458], ["Si", 0.1667, 0.1667, 0.4458], ["Si", 0.3333, 0.5, 0.4458], ["Si", 0.5, 0.8333, 0.4458], ["Si", 0.5, 0.3333, 0.4458], ["Si", 0.6667, 0.6667, 0.4458], ["Si", 0.8333, 0.0, 0.4458], ["Si", 0.6667, 0.1667, 0.4458], ["Si", 0.8333, 0.5, 0.4458], ["Si", 0.0, 0.8333, 0.4458], ["Si", 0.0, 0.3333, 0.4458], ["C", 1.0, 0.5, 0.4318], ["C", 0.1667, 0.8333, 0.4318], ["C", 0.0, 0.0, 0.4318], ["C", 0.1667, 0.3333, 0.4318], ["C", 0.3333, 0.6667, 0.4318], ["C", 0.3333, 0.1667, 0.4318], ["C", 0.5, 0.5, 0.4318], ["C", 0.6667, 0.8333, 0.4318], ["C", 0.5, 1.0, 0.4318], ["C", 0.6667, 0.3333, 0.4318], ["C", 0.8333, 0.6667, 0.4318], ["C", 0.8333, 0.1667, 0.4318], ["Si", 1.0, 0.5, 0.3893], ["Si", 0.1667, 0.8333, 0.3893], ["Si", 0.0, 0.0, 0.3893], ["Si", 0.1667, 0.3333, 0.3893], ["Si", 0.3333, 0.6667, 0.3893], ["Si", 0.3333, 0.1667, 0.3893], ["Si", 0.5, 0.5, 0.3893], ["Si", 0.6667, 0.8333, 0.3893], ["Si", 0.5, 1.0, 0.3893], ["Si", 0.6667, 0.3333, 0.3893], ["Si", 0.8333, 0.6667, 0.3893], ["Si", 0.8333, 0.1667, 0.3893], ["C", 0.1667, 0.6667, 0.3751], ["C", 0.3333, 0.0, 0.3751], ["C", 0.1667, 0.1667, 0.3751], ["C", 0.3333, 0.5, 0.3751], ["C", 0.5, 0.8333, 0.3751], ["C", 0.5, 0.3333, 0.3751], ["C", 0.6667, 0.6667, 0.3751], ["C", 0.8333, 0.0, 0.3751], ["C", 0.6667, 0.1667, 0.3751], ["C", 0.8333, 0.5, 0.3751], ["C", 0.0, 0.8333, 0.3751], ["C", 0.0, 0.3333, 0.3751], ["H", 0.1667, 0.6667, 0.3511], ["H", 0.3333, 0.0, 0.3511], ["H", 0.1667, 0.1667, 0.3511], ["H", 0.3333, 0.5, 0.3511], ["H", 0.5, 0.8333, 0.3511], ["H", 0.5, 0.3333, 0.3511], ["H", 0.6667, 0.6667, 0.3511], ["H", 0.8333, 0.0, 0.3511], ["H", 0.6667, 0.1667, 0.3511], ["H", 0.8333, 0.5, 0.3511], ["H", 0.0, 0.8333, 0.3511], ["H", 0.0, 0.3333, 0.3511], ["Si", 0.996, 0.4998, 0.9979], ["Si", 0.1648, 0.8354, 0.9991], ["Si", 0.9973, 0.9995, 0.0089], ["Si", 0.1613, 0.3343, 0.0002], ["Si", 0.3279, 0.662, 0.9998], ["Si", 0.3332, 0.1656, 0.9981], ["Si", 0.499, 0.4933, 0.0005], ["Si", 0.6577, 0.823, 0.0004], ["Si", 0.4967, 0.9946, 0.9998], ["Si", 0.6628, 0.329, 0.9988], ["Si", 0.8315, 0.6691, 0.0003], ["Si", 0.8303, 0.1639, 0.9995], ["C", 0.1627, 0.6665, 0.0132], ["C", 0.3316, 0.9996, 0.0133], ["C", 0.1664, 0.167, 0.0137], ["C", 0.3319, 0.4973, 0.014], ["C", 0.4956, 0.8294, 0.0144], ["C", 0.4973, 0.3276, 0.0142], ["C", 0.6641, 0.6626, 0.0148], ["C", 0.8274, 0.9951, 0.014], ["C", 0.664, 0.1636, 0.0135], ["C", 0.8294, 0.4992, 0.0129], ["C", 0.9988, 0.8328, 0.015], ["C", 0.9952, 0.3324, 0.0139], ["Si", 0.1662, 0.6666, 0.0558], ["Si", 0.3337, 0.0002, 0.056], ["Si", 0.1678, 0.1674, 0.0572], ["Si", 0.3332, 0.5001, 0.0562], ["Si", 0.4986, 0.8322, 0.0564], ["Si", 0.4998, 0.3318, 0.0563], ["Si", 0.6656, 0.6652, 0.0567], ["Si", 0.8315, 0.9991, 0.0574], ["Si", 0.6662, 0.1668, 0.056], ["Si", 0.832, 0.4992, 0.0558], ["Si", 0.9999, 0.8325, 0.0577], ["Si", 0.9989, 0.3341, 0.0561], ["C", 0.1667, 0.5, 0.0706], ["C", 0.3333, 0.8333, 0.0706], ["C", 0.1667, 1.0, 0.0706], ["C", 0.3333, 0.3333, 0.0706], ["C", 0.5, 0.6667, 0.0706], ["C", 0.5, 0.1667, 0.0706], ["C", 0.6667, 0.5, 0.0706], ["C", 0.8333, 0.8333, 0.0706], ["C", 0.6667, 1.0, 0.0706], ["C", 0.8333, 0.3333, 0.0706], ["C", 0.0, 0.6667, 0.0706], ["C", 0.0, 0.1667, 0.0706], ["Si", 0.1667, 0.5, 0.1131], ["Si", 0.3333, 0.8333, 0.1131], ["Si", 0.1667, 1.0, 0.1131], ["Si", 0.3333, 0.3333, 0.1131], ["Si", 0.5, 0.6667, 0.1131], ["Si", 0.5, 0.1667, 0.1131], ["Si", 0.6667, 0.5, 0.1131], ["Si", 0.8333, 0.8333, 0.1131], ["Si", 0.6667, 1.0, 0.1131], ["Si", 0.8333, 0.3333, 0.1131], ["Si", 0.0, 0.6667, 0.1131], ["Si", 0.0, 0.1667, 0.1131], ["C", 0.1667, 0.6667, 0.1273], ["C", 0.3333, 0.0, 0.1273], ["C", 0.1667, 0.1667, 0.1273], ["C", 0.3333, 0.5, 0.1273], ["C", 0.5, 0.8333, 0.1273], ["C", 0.5, 0.3333, 0.1273], ["C", 0.6667, 0.6667, 0.1273], ["C", 0.8333, 0.0, 0.1273], ["C", 0.6667, 0.1667, 0.1273], ["C", 0.8333, 0.5, 0.1273], ["C", 0.0, 0.8333, 0.1273], ["C", 0.0, 0.3333, 0.1273], ["Si", 0.1667, 0.6667, 0.1697], ["Si", 0.3333, 0.0, 0.1697], ["Si", 0.1667, 0.1667, 0.1697], ["Si", 0.3333, 0.5, 0.1697], ["Si", 0.5, 0.8333, 0.1697], ["Si", 0.5, 0.3333, 0.1697], ["Si", 0.6667, 0.6667, 0.1697], ["Si", 0.8333, 0.0, 0.1697], ["Si", 0.6667, 0.1667, 0.1697], ["Si", 0.8333, 0.5, 0.1697], ["Si", 0.0, 0.8333, 0.1697], ["Si", 0.0, 0.3333, 0.1697], ["C", 1.0, 0.5, 0.1837], ["C", 0.1667, 0.8333, 0.1837], ["C", 0.0, 0.0, 0.1837], ["C", 0.1667, 0.3333, 0.1837], ["C", 0.3333, 0.6667, 0.1837], ["C", 0.3333, 0.1667, 0.1837], ["C", 0.5, 0.5, 0.1837], ["C", 0.6667, 0.8333, 0.1837], ["C", 0.5, 1.0, 0.1837], ["C", 0.6667, 0.3333, 0.1837], ["C", 0.8333, 0.6667, 0.1837], ["C", 0.8333, 0.1667, 0.1837], ["Si", 1.0, 0.5, 0.2262], ["Si", 0.1667, 0.8333, 0.2262], ["Si", 0.0, 0.0, 0.2262], ["Si", 0.1667, 0.3333, 0.2262], ["Si", 0.3333, 0.6667, 0.2262], ["Si", 0.3333, 0.1667, 0.2262], ["Si", 0.5, 0.5, 0.2262], ["Si", 0.6667, 0.8333, 0.2262], ["Si", 0.5, 1.0, 0.2262], ["Si", 0.6667, 0.3333, 0.2262], ["Si", 0.8333, 0.6667, 0.2262], ["Si", 0.8333, 0.1667, 0.2262], ["C", 0.1667, 0.6667, 0.2404], ["C", 0.3333, 0.0, 0.2404], ["C", 0.1667, 0.1667, 0.2404], ["C", 0.3333, 0.5, 0.2404], ["C", 0.5, 0.8333, 0.2404], ["C", 0.5, 0.3333, 0.2404], ["C", 0.6667, 0.6667, 0.2404], ["C", 0.8333, 0.0, 0.2404], ["C", 0.6667, 0.1667, 0.2404], ["C", 0.8333, 0.5, 0.2404], ["C", 0.0, 0.8333, 0.2404], ["C", 0.0, 0.3333, 0.2404], ["H", 0.1667, 0.6667, 0.2644], ["H", 0.3333, 0.0, 0.2644], ["H", 0.1667, 0.1667, 0.2644], ["H", 0.3333, 0.5, 0.2644], ["H", 0.5, 0.8333, 0.2644], ["H", 0.5, 0.3333, 0.2644], ["H", 0.6667, 0.6667, 0.2644], ["H", 0.8333, 0.0, 0.2644], ["H", 0.6667, 0.1667, 0.2644], ["H", 0.8333, 0.5, 0.2644], ["H", 0.0, 0.8333, 0.2644], ["H", 0.0, 0.3333, 0.2644], ["O", 0.9881, 0.4999, 0.9616], ["Si", 0.4871, 0.2279, 0.675], ["O", 0.6465, 0.8081, 0.9643], ["O", 0.8502, 0.9515, 0.9125], ["O", 0.6183, 0.8201, 0.8635], ["O", 0.681, 0.151, 0.9128], ["O", 0.1524, 0.8472, 0.9628], ["Lu", 0.5472, 0.5866, 0.8657], ["Lu", 0.3866, 0.7904, 0.8683], ["O", 0.6327, 0.3026, 0.6535], ["Lu", 0.9462, 0.0846, 0.8731], ["Lu", 0.8915, 0.8232, 0.8088], ["Lu", 0.9857, 0.5985, 0.8679], ["O", 0.0378, 0.272, 0.9054], ["O", 0.3473, 0.9557, 0.9017], ["O", 0.7876, 0.0642, 0.8364], ["O", 0.9972, 0.4545, 0.8281], ["O", 0.1942, 0.685, 0.7065], ["O", 0.5749, 0.4764, 0.8306], ["O", 0.8409, 0.6734, 0.6524], ["O", 0.8424, 0.4563, 0.9027], ["Lu", 0.187, 0.5077, 0.6803], ["O", 0.8612, 0.4808, 0.7055], ["Lu", 0.2091, 0.4798, 0.8045], ["O", 0.1519, 0.3274, 0.9644], ["O", 0.0846, 0.8294, 0.7881], ["O", 0.025, 0.3471, 0.714], ["Lu", 0.8942, 0.3205, 0.9296], ["Lu", 0.6866, 0.0472, 0.683], ["O", 0.8512, 0.0151, 0.7038], ["Lu", 0.0032, 0.6706, 0.6811], ["O", 0.7899, 0.6471, 0.7762], ["Si", 0.4956, 0.5039, 0.6883], ["O", 0.8243, 0.1459, 0.9635], ["O", 0.6732, 0.801, 0.8082], ["O", 0.5137, 0.8856, 0.7142], ["O", 0.3222, 0.6546, 0.9634], ["Lu", 0.9875, 0.881, 0.9313], ["Si", 0.8884, 0.3677, 0.7246], ["Lu", 0.7408, 0.5459, 0.7353], ["Lu", 0.1902, 0.9623, 0.8698], ["O", 0.1731, 0.8365, 0.6523], ["O", 0.8597, 0.1739, 0.6522], ["O", 0.3542, 0.5869, 0.8455], ["O", 0.2027, 0.6619, 0.7856], ["O", 0.3594, 0.445, 0.901], ["O", 0.4654, 0.7924, 0.9135], ["O", 0.4985, 0.3556, 0.6974], ["Lu", 0.933, 0.118, 0.7477], ["O", 0.3165, 0.0929, 0.8315], ["O", 0.1043, 0.2653, 0.8438], ["Lu", 0.1474, 0.1502, 0.8092], ["O", 0.6582, 0.3219, 0.9616], ["O", 0.5446, 0.413, 0.7594], ["O", 0.4624, 0.1012, 0.698], ["Lu", 0.6768, 0.965, 0.9302], ["Si", 0.645, 0.9032, 0.8312], ["Lu", 0.3221, 0.3376, 0.748], ["Lu", 0.2427, 0.7564, 0.9308], ["O", 0.7427, 0.0642, 0.7705], ["O", 0.6729, 0.8519, 0.6527], ["O", 0.1736, 0.3397, 0.6512], ["O", 0.0329, 0.7714, 0.9007], ["Lu", 0.74, 0.5198, 0.934], ["O", 0.1787, 0.6127, 0.8935], ["O", 0.4911, 0.9843, 0.9629], ["Lu", 0.1847, 0.4338, 0.8747], ["O", 0.5018, 0.5143, 0.6524], ["O", 0.3317, 0.1702, 0.961], ["O", 0.4957, 0.9059, 0.8252], ["O", 0.0192, 0.51, 0.6521], ["O", 0.3506, 0.4833, 0.7042], ["Lu", 0.0505, 0.1624, 0.6809], ["O", 0.6382, 0.6302, 0.705], ["O", 0.5098, 0.4843, 0.9643], ["O", 0.6485, 0.6128, 0.9081], ["Lu", 0.8107, 0.8187, 0.683], ["O", 0.3317, 0.366, 0.7995], ["Lu", 0.8358, 0.2361, 0.8037], ["O", 0.8479, 0.6965, 0.9639], ["Lu", 0.3372, 0.7225, 0.7444], ["O", 0.3516, 0.9237, 0.7573], ["O", 0.9958, 0.9865, 0.6523], ["O", 0.3458, 0.1745, 0.6528], ["Lu", 0.9752, 0.5972, 0.7942], ["O", 0.9562, 0.7869, 0.7146], ["Lu", 0.5744, 0.0868, 0.7505], ["Lu", 0.2298, 0.2641, 0.9294], ["O", 0.8866, 0.4199, 0.7593], ["O", 0.3806, 0.5685, 0.765], ["Lu", 0.5589, 0.5803, 0.7904], ["O", 0.0501, 0.2787, 0.7819], ["O", 0.3377, 0.6841, 0.6522], ["O", 0.8938, 0.655, 0.8335], ["O", 0.018, 0.9757, 0.844], ["Lu", 0.2979, 0.8969, 0.8049], ["Lu", 0.1364, 0.9574, 0.7474], ["Lu", 0.3564, 0.8735, 0.6808], ["O", 0.7474, 0.2095, 0.7185], ["Lu", 0.4792, 0.2725, 0.8058], ["O", 0.5179, 0.001, 0.6495], ["Lu", 0.4813, 0.6234, 0.9351], ["Lu", 0.4894, 0.1259, 0.9314], ["O", 0.6263, 0.21, 0.7924], ["O", 0.2018, 0.7895, 0.8472], ["O", 0.1406, 0.0723, 0.9053], ["O", 0.9905, 0.9975, 0.7753], ["O", 0.2983, 0.1428, 0.7719], ["O", 0.1442, 0.1502, 0.7225]]}, "definitions": "The barrier for holes is the channel's valence edge less the insulator's, and that for electrons is the insulator's conduction edge less the channel's. By our own rule, the glass's valence edge passes over one filled level for every 20 anions, which in oxides usually puts it 0.2 to 0.7 eV under the highest, and with nitrogen can put it further. Its conduction edge passes over up to as many empty levels that are spread over fewer than ten atoms.", "run_times": ["r²SCAN and HSE06 on the channel's crystal (8 atoms): 8 s on 16 vCPUs (Intel Xeon).", "melt, quench and vibrations of the glass with PET-MAD, 6 runs (102 atoms): 2,100 to 2,197 s each on 4 vCPUs (AMD EPYC).", "r²SCAN relaxation of the glass in the DFT code, 6 runs (102 atoms): 210 to 1,377 s each on 16 vCPUs (AMD EPYC, Intel Xeon).", "levels of the glass in the DFT code, once with HSE06 and twice with dielectric-dependent PBE0, 6 runs (102 atoms): 785 to 1,165 s each on 16 vCPUs (AMD EPYC, Intel Xeon).", "melt and quench of the insulator on the channel with PET-MAD, 10 runs (277 atoms): 814 to 1,359 s each on 16 vCPUs (AMD EPYC, Intel Xeon).", "r²SCAN relaxation of the stack in the DFT code, 10 runs (373 atoms): 285 to 1,320 s each on 16 vCPUs (Intel Xeon)."]}